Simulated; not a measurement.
{"formula": "CuGaS2", "space_group": "I-42d", "property": "relaxed structure and ground state", "method": {"name": "SCAN", "program": "VASP 6.6.1", "in_general": "The crystal is relaxed with density functional theory in VASP, a plane-wave PAW code, using SCAN, a meta-GGA functional, with spin. DFT starts from a learned potential's guess (PET-MAD or PET-OMat) where that lies near the starting structure, and from the starting structure too where the guess goes far. A few collinear magnetic orders are tried wherever a moment survives, and the relaxation keeps the starting symmetry unless such an order lowers it. All this is at 0 K, for perfectly ordered crystals, without zero-point energy, spin–orbit coupling, a Hubbard U or long-range dispersion forces. VASP gives the energies, forces and stresses, and our own optimiser moves the atoms and the cell, with the stress corrected for the finite cutoff."}, "structure": {"cell": {"a": 5.306, "c": 10.508}, "sites": [["Cu", "4a", 0, 0, 0], ["Ga", "4b", 0, 0, 0.5], ["S", "8d", 0.2488, 0.25, 0.125]], "relaxed_in": "SCAN", "starting_structure": "a measured one from the Crystallography Open Database", "before_relaxation": {"space_group": "I-42d", "cell": {"a": 5.347, "c": 10.474}, "sites": [["Cu", "4a", 0, 0, 0], ["Ga", "4b", 0, 0, 0.5], ["S", "8d", 0.2538, 0.25, 0.125]]}}, "values": {"volume_Å3_per_atom": 18.49, "density_g_per_cm3": 4.43, "formation_energy_eV_per_atom": -0.68, "band_gap_eV": 1.19, "least_direct_gap_eV": 1.19, "magnetic_order": "none"}, "measured": ["Measured at an unlisted temperature: a = 5.347 Å and c = 10.474 Å (Abrahams and Bernstein, The Journal of Chemical Physics, 1973; COD 9009886). The relaxed volume is 1.2% smaller. In the measured cell, the relaxed fractional coordinates put every atom within 0.03 Å of its measured place."], "notes_on_the_results": {"notes": ["Relaxed CuGaS₂: space group I-42d, 8 atoms in the primitive cell, 18.49 Å³ per atom, 4.43 g/cm³", "Neighbours: Cu has 4 S at 2.29 Å [CuS₄ tetrahedron]. Ga has 4 S at 2.29 Å [GaS₄ tetrahedron]. S has 2 Cu at 2.29 Å and 2 Ga at 2.29 Å. The shortest Cu–Cu distance is 3.73 Å, Cu–Ga 3.73 Å and Ga–Ga 3.73 Å.", "Formation energy: −0.680 eV per atom, from fcc Cu (space group Fm-3m), α-Ga (space group Cmce) and orthorhombic S₈ (space group Fddd).", "Magnetism: no moments survive from a start with parallel spins.", "Band gap (SCAN): 1.19 eV, direct, at Γ."]}, "run_times": {"this_calculation": ["VASP, SCAN single point, 2 runs (8 atoms): 8.8 min (147 k-points) and 35 min (32 k-points, spin-polarised, light settings) on 4 vCPUs (Intel Xeon).", "The learned potential PET-OMat, finite-difference Hessian to precondition DFT's relaxation (8 atoms): 7 s on 4 vCPUs (AMD EPYC).", "VASP, SCAN relaxation (8 atoms, 32 k-points, 3 steps): 10 min on 16 vCPUs (AMD EPYC).", "VASP, SCAN single point with band energies (8 atoms, 75 k-points, bands at 64 k-points): 12 min on 16 vCPUs (AMD EPYC).", "Together these used 8.9 vCPU-hours."]}}